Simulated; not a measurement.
{"formula": "Tl2BeSiTe4", "space_group": "I-42m", "property": "electric field gradients and quadrupole couplings", "method": {"name": "r²SCAN+rVV10", "program": "dft", "known_error": "In our tests on 74 crystals, 83 quadrupole couplings of various elements lay typically 10% from the measured ones, and within 25% four times in five, though small ones can be far off."}, "notes": ["The gradients are for atoms at rest. Vzz is the tensor's principal value of largest size. A coupling is the size of eQVzz/h, for the isotope's tabulated quadrupole moment Q (Stone, IAEA, INDC(NDS)-0833, 2021).", "Spin–orbit coupling is left out, which can move the gradients at and beside Tl and Te. In our tests it moved some heavy elements' by next to nothing, and Bi's in Bi₂Se₃ by over half.", "We haven't compared a gradient at Tl with measurement, so the known error doesn't cover it.", "The remaining notes are on the crystal's structure and ground state.", "The ground state's two gaps alone don't show whether spin–orbit coupling has inverted the bands.", "Without spin–orbit coupling, a narrow gap in r²SCAN+rVV10 of a compound of Sb, Te, Hg or Tl can be too wide as well as too narrow.", "With spin–orbit coupling a gap in r²SCAN+rVV10 is usually too narrow, unless the bands are inverted, so it needn't be nearer the real one than the gap without."], "caution": "Some of these results are doubtful; see the notes after them.", "structure": {"cell": {"a": 8.444, "c": 6.559}, "sites": [["Tl", "4c", 0, 0.5, 0], ["Be", "2a", 0, 0, 0], ["Si", "2b", 0, 0, 0.5], ["Te", "8i", 0.1597, 0.1597, 0.2463]], "relaxed_in": "r²SCAN+rVV10", "starting_structure": "a calculated one, made by putting other elements into a structure from the Materials Project or the Crystallography Open Database and relaxing it with the learned potential PET-OMat"}, "values": {"sites": {"Tl": {"Vzz_1e21_V_per_m2": 1.24, "asymmetry": 0.96}, "Be": {"Vzz_1e21_V_per_m2": -0.006, "asymmetry": 0.0, "Vzz_axis": "along c", "isotope": "9Be", "quadrupole_coupling_size_MHz": 0.0076, "highest_NQR_line_MHz": 0.0038}, "Si": {"Vzz_1e21_V_per_m2": -0.054, "asymmetry": 0.0}, "Te": {"Vzz_1e21_V_per_m2": 39.2, "asymmetry": 0.16}}}, "ground_state": {"method": "r²SCAN+rVV10", "program": "dft", "energy_above_hull_meV_per_atom": 10, "magnetic_order": "none"}, "notes_on_the_results": {"notes": ["Where the asymmetry is near 1, Vzz's sign and axis say little."]}, "run_times": {"this_property": ["r²SCAN+rVV10 single point with electric field gradients (8 atoms, 192 k-points): 28 s on 4 vCPUs (AMD EPYC)."]}}